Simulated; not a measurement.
{"material": "amorphous Al₈₈Si₁₂ oxynitride with 16% N", "family": "amorphous high-κ oxides", "design": {"base": "Al", "second": "Si", "second_percent": 12, "third": null, "third_percent": 0, "fourth": null, "fourth_percent": 0, "nitrogen": 16}, "nominal_atomic_percent": {"Al": 36.0, "N": 9.45, "O": 49.64, "Si": 4.91}, "method": "One cell of this glass, which learned potentials quenched from the melt and DFT then relaxed. One cell's values scatter about the glass's. Springs kept the hot anions from pairing. So fast a quench leaves more disorder than a real glass has, and the composition may really crystallise or unmix. VASP then calculated the cells in r²SCAN+rVV10 at one k-point, without spin. A cell counts as relaxed if no force is over 0.15 eV/Å. A learned potential proposes how the ions follow a strain or a field, and directions in which it slides are pinned. That can leave one cell's modulus a fifth too high. The moduli are Voigt's averages, an upper bound. Neighbours are counted within 1.32 times the cation's usual distance to its three nearest anions, and their means are over the cations. The mean bond length averages each kind of bond's median. The formation energy is from the elements' crystals and molecules, whose runs had their own cutoff and k-meshes, with no correction. The electrons' responses are plain r²SCAN's. The spectrum is of independent electrons on a finer mesh, with the empty bands raised by HSE06's shift. Tauc's line is fitted where α is 30,000 to 200,000 per cm, and no gap is given where it ends well below the cells' lowest transitions. The index is at 633 nm, from ε∞ in a finite field, with that spectrum's dispersion.", "check_against_measurements": {"summary": "Against measurements on dense films and bulk glasses of oxides and oxynitrides, this method's mean error, and its root-mean-square error in a change, were: density 1% low and 5% (45 cases); Young's modulus 18% low and 21% (29 cases); index 1% high and 3% (34 cases); dielectric constant κ 3% low and 37% (76 cases); Tauc gap 13% low and 23% (31 cases, and 1 with no value). Over amorphous materials of all sorts, they were 1% high and 2% for 50 bond lengths, and 1% high and 13% for 53 coordination numbers. No formation energy or thermal conductivity was compared.", "properties": {"density": {"bar": "met", "least_change_taken_as_resolved": "12%"}, "Young's modulus": {"bar": "missed, with an error in a change of 21% (23% among films), against a bar of 11% and 64% for predicting no change", "least_change_taken_as_resolved": "26%"}, "refractive index": {"bar": "missed, with an error in a change of 4.1% among films, against a bar of 3.5% and 19% for predicting no change", "least_change_taken_as_resolved": "7%"}, "dielectric constant κ": {"bar": "missed, with an error in a change of 37% (45% among films), against a bar of 15% and 90% for predicting no change", "least_change_taken_as_resolved": "57%"}, "Tauc gap": {"bar": "missed, with an error in a change of 23%, against a bar of 9% and 39% for predicting no change", "least_change_taken_as_resolved": "26%"}, "mean bond length": {"bar": "missed, with an error in a change of 2.7% among films, against a bar of 2% and 22% for predicting no change", "least_change_taken_as_resolved": "4%"}, "mean coordination number": {"bar": "missed, with an error in a change of 13% (15% among films), against a bar of 10% and 69% for predicting no change", "least_change_taken_as_resolved": "17%"}}}, "atoms_in_the_cell": {"Al": 35, "N": 9, "O": 49, "Si": 5}, "density_g_per_cm3": 3.064, "youngs_modulus_gpa": 173.874, "mean_coordination": 4.375, "mean_bond_length_angstrom": 1.807, "formation_energy_ev_per_atom": -2.84, "bulk_modulus_gpa": 118.917, "shear_modulus_gpa": 69.2, "failures": [], "structure_from_the_learned_potential": {"cubic_cell_side_angstrom": 10.26, "positions_angstrom": {"Al": [[4.425, 2.354, 0.799], [0.115, 8.464, 2.306], [4.859, 9.49, 4.408], [2.821, 8.883, 2.691], [1.815, 3.254, 0.646], [7.169, 9.218, 2.309], [1.616, 1.077, 3.717], [0.03, 0.585, 10.052], [0.441, 6.546, 9.056], [1.853, 6.753, 6.138], [7.872, 5.987, 2.918], [4.537, 5.799, 7.176], [3.808, 1.605, 5.275], [9.346, 3.564, 9.502], [4.849, 9.568, 10.158], [2.296, 6.13, 1.208], [1.374, 2.362, 6.074], [5.257, 7.379, 2.205], [5.455, 4.337, 4.777], [4.204, 5.384, 9.985], [10.015, 4.734, 6.748], [2.374, 1.498, 8.431], [6.315, 1.759, 3.477], [2.07, 9.086, 10.012], [8.926, 7.611, 6.705], [7.424, 4.77, 7.031], [6.656, 2.27, 6.363], [9.011, 0.87, 2.595], [2.205, 4.462, 8.202], [8.883, 3.323, 4.507], [5.688, 4.554, 1.836], [6.397, 9.699, 7.161], [3.551, 8.77, 7.078], [8.145, 8.724, 8.958], [7.159, 0.879, 10.024]], "N": [[1.081, 5.752, 7.474], [4.869, 9.626, 6.183], [2.377, 4.793, 10.02], [9.636, 5.335, 10.018], [5.421, 2.403, 5.011], [1.495, 4.773, 2.479], [2.356, 2.605, 4.504], [4.322, 6.014, 1.461], [5.216, 3.882, 0.043]], "O": [[8.694, 5.909, 6.382], [4.233, 8.149, 3.456], [9.648, 8.572, 5.476], [5.776, 8.752, 1.192], [3.038, 2.876, 1.967], [8.12, 1.995, 3.645], [0.693, 0.759, 5.402], [1.76, 7.524, 2.242], [6.417, 9.657, 9.027], [3.551, 7.06, 6.448], [3.383, 0.291, 3.921], [7.624, 3.591, 5.658], [3.254, 9.502, 1.059], [1.723, 7.345, 9.971], [8.921, 9.373, 2.856], [6.196, 10.227, 3.522], [7.343, 0.814, 6.805], [8.974, 3.808, 7.814], [1.828, 8.669, 6.269], [6.25, 3.295, 7.755], [3.591, 9.199, 8.826], [7.456, 8.298, 7.284], [0.359, 1.501, 2.612], [7.347, 5.363, 1.268], [8.737, 0.146, 9.384], [0.965, 6.21, 4.741], [2.898, 1.31, 6.763], [2.952, 2.091, 9.958], [9.164, 4.788, 3.575], [0.51, 9.499, 0.865], [4.745, 6.43, 8.751], [6.909, 7.495, 2.972], [0.044, 3.452, 5.539], [5.354, 1.036, 0.106], [1.352, 2.899, 7.823], [9.687, 7.85, 8.31], [3.917, 4.677, 3.972], [1.22, 9.371, 3.674], [1.337, 0.17, 8.948], [7.675, 0.595, 1.437], [0.214, 2.417, 0.044], [7.167, 5.221, 8.961], [9.617, 6.831, 2.624], [7.951, 7.564, 10.257], [6.473, 4.933, 3.454], [5.915, 5.394, 6.178], [3.591, 4.349, 7.205], [7.69, 2.715, 9.87], [5.594, 2.736, 2.218]], "Si": [[6.486, 3.702, 9.287], [0.332, 5.671, 3.351], [2.709, 3.823, 3.345], [8.099, 5.975, 10.195], [0.715, 9.394, 5.313]]}}, "structure_relaxed_by_dft": {"cubic_cell_side_angstrom": 10.263, "positions_angstrom": {"Al": [[4.428, 2.351, 0.803], [0.119, 8.462, 2.303], [4.866, 9.489, 4.403], [2.822, 8.894, 2.696], [1.822, 3.25, 0.648], [7.172, 9.219, 2.309], [1.621, 1.073, 3.718], [0.031, 0.58, 10.057], [0.438, 6.558, 9.06], [1.859, 6.75, 6.134], [7.871, 5.988, 2.92], [4.539, 5.808, 7.176], [3.811, 1.594, 5.281], [9.351, 3.561, 9.497], [4.849, 9.575, 10.163], [2.309, 6.131, 1.215], [1.368, 2.363, 6.076], [5.255, 7.381, 2.202], [5.453, 4.345, 4.775], [4.207, 5.384, 9.991], [10.017, 4.739, 6.747], [2.368, 1.501, 8.435], [6.32, 1.758, 3.474], [2.073, 9.088, 10.013], [8.917, 7.615, 6.709], [7.425, 4.77, 7.036], [6.665, 2.269, 6.359], [9.014, 0.866, 2.61], [2.205, 4.465, 8.211], [8.882, 3.328, 4.509], [5.702, 4.55, 1.825], [6.397, 9.708, 7.161], [3.55, 8.78, 7.075], [8.143, 8.733, 8.958], [7.165, 0.88, 10.037]], "N": [[1.081, 5.759, 7.48], [4.865, 9.647, 6.18], [2.387, 4.793, 10.028], [9.638, 5.339, 10.007], [5.422, 2.408, 5.007], [1.495, 4.768, 2.482], [2.358, 2.597, 4.509], [4.324, 6.008, 1.466], [5.218, 3.881, 0.044]], "O": [[8.694, 5.913, 6.391], [4.235, 8.15, 3.456], [9.637, 8.577, 5.478], [5.777, 8.758, 1.192], [3.044, 2.873, 1.969], [8.123, 1.998, 3.649], [0.69, 0.761, 5.41], [1.764, 7.527, 2.247], [6.418, 9.671, 9.026], [3.554, 7.071, 6.452], [3.379, 0.282, 3.914], [7.625, 3.595, 5.659], [3.256, 9.499, 1.059], [1.723, 7.348, 9.976], [8.927, 9.369, 2.856], [6.201, 10.23, 3.523], [7.359, 0.81, 6.795], [8.975, 3.811, 7.81], [1.825, 8.67, 6.266], [6.254, 3.288, 7.753], [3.595, 9.2, 8.828], [7.449, 8.304, 7.286], [0.36, 1.498, 2.615], [7.354, 5.363, 1.267], [8.74, 0.144, 9.394], [0.963, 6.209, 4.745], [2.896, 1.318, 6.771], [2.961, 2.097, 9.954], [9.161, 4.792, 3.578], [0.516, 9.497, 0.865], [4.754, 6.425, 8.756], [6.911, 7.498, 2.968], [0.045, 3.462, 5.535], [5.36, 1.034, 0.117], [1.345, 2.906, 7.823], [9.684, 7.861, 8.311], [3.903, 4.68, 3.997], [1.216, 9.374, 3.681], [1.34, 0.168, 8.956], [7.678, 0.599, 1.449], [0.22, 2.416, 0.044], [7.17, 5.218, 8.959], [9.621, 6.833, 2.618], [7.947, 7.57, 10.256], [6.469, 4.934, 3.45], [5.917, 5.396, 6.181], [3.583, 4.362, 7.201], [7.694, 2.71, 9.869], [5.604, 2.735, 2.218]], "Si": [[6.485, 3.697, 9.289], [0.333, 5.669, 3.349], [2.707, 3.819, 3.351], [8.102, 5.977, 10.193], [0.705, 9.399, 5.316]]}}, "run_times": ["melt and quench on the learned potential PET-MAD-S 1.6 (with VASP's single points, to correct its pressure), 6 runs (98 to 105 atoms): 2,813 to 9,979 s each on 4 vCPUs (AMD EPYC, Intel Xeon).", "r²SCAN+rVV10 relaxation in VASP, 6 runs (98 to 105 atoms): 160 to 846 s each on 16 vCPUs (AMD EPYC, Intel Xeon).", "r²SCAN response to a field in VASP, 4 runs (98 to 105 atoms): 374 to 726 s each on 16 vCPUs (AMD EPYC, Intel Xeon).", "r²SCAN+rVV10 force constants in VASP, 4 runs (98 to 105 atoms): 400 to 557 s each on 16 vCPUs (AMD EPYC, Intel Xeon).", "r²SCAN+rVV10 elastic constants in VASP, 6 runs (98 to 105 atoms): 520 to 1,015 s each on 16 vCPUs (AMD EPYC, Intel Xeon).", "HSE06 levels in VASP, 4 runs (98 to 105 atoms): 80 to 289 s each on 16 vCPUs (AMD EPYC).", "r²SCAN optical spectrum in VASP, 4 runs (98 to 105 atoms): 233 to 455 s each on 16 vCPUs (AMD EPYC, Intel Xeon)."]}